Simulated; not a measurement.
{"formula": "Cr2RhPt", "space_group": "I-4m2", "property": "relaxed structure and formation energy", "method": {"name": "r²SCAN", "program": "dft", "known_error": "On magnetic metals in our tests, it missed measured formation enthalpies by 0.08 eV per atom and volumes by 2% on average. Its competing phases and elements may have used any of our builds. Put on one zero, their energies agreed within 0.13 meV per atom in nine of ten, but about one magnetic run in fifty ended in another state."}, "notes": ["A learned potential took the relaxation's first steps, and DFT finished it. No distortion of lower symmetry was looked for, except any that an order of spins or orbitals brings, so the crystal may be unstable against one.", "The values with spin–orbit coupling rest on a further run, with no atom moved and the spins started along c. All the others leave it out.", "The hull is built from a list of measured and predicted phases of these elements, in the same method. Most of those were relaxed by a learned potential and then loosely by DFT, which in a few left the potential's cell as it was.", "In our tests the cohesive energies of 22 transition metals missed by 0.4 eV per atom on average, and a compound carries its elements' errors in proportion.", "The states at the Fermi level are averaged over about 0.1 eV.", "A label such as Cr1 counts that element's sites, in the structure's order.", "The formation energy is relative to antiferromagnetic bcc Cr, fcc Rh and fcc Pt.", "r²SCAN puts the magnetic metals Cr, Fe and Co too low in energy beside many of their compounds, so one that has been made can seem unstable, most of all where that element is among its competing phases. In our tests, the formation energies of CoSb, Co₂P, Zr₂Co, HfCo₂, FeGe, FeSi and Cr₃Si lay about 0.1 to 0.2 eV per atom above measured ones, but those of Pt's alloys with Cr or Fe (CrPt₃, FePt, FePt₃ and Fe₃Pt) lay about as far below.", "A non-collinear magnetic order, of which none was calculated, may be lower.", "r²SCAN can give a metal moments that are too large, or that the real one lacks, and can choose the wrong order.", "r²SCAN's large moments on Cr made several metals' volumes over 5% too large in our tests."], "caution": "Some of these results are doubtful; see the notes after them.", "values": {"formation_energy_eV_per_atom": -0.201, "energy_above_hull_meV_per_atom": 112, "cohesive_energy_eV_per_atom": 4.73, "band_gap_eV": 0.0, "states_at_fermi_level_per_eV_per_atom": 1.03, "unenhanced_sommerfeld_coefficient_mJ_per_K2_per_mol_of_atoms": 2.43, "density_g_per_cm3": 11.88, "volume_Å3_per_atom": 14.04, "magnetic_order": "antiferromagnetic", "kind_of_order_is_decided_in_this_method": true, "net_moment_μB_per_formula_unit": 0.0, "formation_energy_with_spin_orbit_eV_per_atom": -0.201, "band_gap_with_spin_orbit_eV": 0.0, "states_at_fermi_level_with_spin_orbit_per_eV_per_atom": 1.02, "dimensions_of_bonding": 3, "is_polar": false, "nearest_neighbours_Å": {"Cr–Pt": 2.66, "Cr–Rh": 2.66}, "neighbours": {"Cr1": "4 Rh at 2.66 Å, 4 Cr at 2.73 Å and 4 Pt at 2.73 Å [cuboctahedron]", "Cr2": "4 Pt at 2.66 Å, 4 Cr at 2.73 Å and 4 Rh at 2.73 Å [cuboctahedron]", "Rh": "8 Cr (4 at 2.66 and 4 at 2.73 Å) and 4 Pt at 2.73 Å [cuboctahedron]", "Pt": "8 Cr (4 at 2.66 and 4 at 2.73 Å) and 4 Rh at 2.73 Å [cuboctahedron]"}, "shortest_distances_of_other_pairs_Å": {"Rh–Rh": 3.76, "Pt–Pt": 3.76}, "lowest_mixture_of_other_formulas": [{"formula": "CrPt", "space_group": "P4/mmm", "share_of_atoms": 0.5, "formation_energy_eV_per_atom": -0.477, "structure_is_from": "the Materials Project"}, {"formula": "CrRh", "space_group": "P4/mmm", "share_of_atoms": 0.5, "formation_energy_eV_per_atom": -0.15, "structure_is_by_analogy": true}], "energy_above_that_mixture_meV_per_atom": 112}, "structure": {"cell": {"a": 3.762, "c": 7.939}, "sites": [["Cr", "2a", 0, 0, 0], ["Cr", "2c", 0, 0.5, 0.25], ["Rh", "2b", 0, 0, 0.5], ["Pt", "2d", 0, 0.5, 0.75]], "relaxed_in": "r²SCAN", "before_relaxation": {"source": "a calculated one from the Alexandria database", "space_group": "I-4m2", "cell": {"a": 3.799, "c": 7.625}, "sites": [["Cr", "2a", 0, 0, 0], ["Cr", "2c", 0, 0.5, 0.25], ["Rh", "2b", 0, 0, 0.5], ["Pt", "2d", 0, 0.5, 0.75]]}}, "notes_on_the_results": {"notes": ["Another structure of this formula, one built by analogy with a form of Mn₂RhPt, in space group Fm-3m, lies 24 meV per atom above the crystal.", "In its magnetic order, a distortion strains the crystal by up to 1.0% and shifts atoms by up to 0.05 Å, which is averaged out in the structure that is given."]}, "run_times": {"relaxation_and_ground_state": ["The learned potential PET-OMat, first guess at the structure, which DFT may not use (4 atoms): 8 s on 4 vCPUs (AMD EPYC).", "r²SCAN single point, 2 runs (4 atoms, spin-polarised): 18 s (144 k-points) and 49 s (864 k-points, light settings) on 4 vCPUs (Intel Xeon).", "r²SCAN relaxation, 2 runs (4 atoms, 800 k-points, spin-polarised): 29 s (7 steps) and 35 s (6 steps) on 4 vCPUs (Intel Xeon).", "r²SCAN relaxation, 5 runs (spin-polarised): from 31 s (4 atoms, 3,888 k-points, 5 steps) to 45 s (16 atoms, 245 k-points, 6 steps) on 16 vCPUs, summing to 3.2 min.", "r²SCAN single point, 6 runs (spin-polarised, light settings): from 14 s (4 atoms, 864 k-points) to 54 s (8 atoms, 432 k-points) on 4 vCPUs (Intel Xeon), summing to 2.6 min.", "r²SCAN single point, 12 runs (spin-polarised): from 18 s (8 atoms, 512 k-points, light settings) to 63 s (16 atoms, 972 k-points) on 16 vCPUs (Intel Xeon), summing to 6.4 min.", "r²SCAN single point with band energies (8 atoms, 1,944 k-points, bands at 350 k-points, spin-polarised): 72 s on 16 vCPUs (Intel Xeon).", "r²SCAN single point with density of states (8 atoms, 160 k-points, 1,280-point k-mesh for the density of states, spin-polarised): 25 s on 16 vCPUs (Intel Xeon).", "r²SCAN+SOC single point with density of states (8 atoms, 160 k-points, 1,280-point k-mesh for the density of states): 64 s on 16 vCPUs (Intel Xeon).", "Together these used 3.6 vCPU-hours."]}}